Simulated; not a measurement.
{"formula": "KLiFeBr5", "space_group": "C2/c", "property": "relaxed structure and formation energy", "method": {"name": "r²SCAN+U+rVV10 (U = 2.5 eV on Fe)", "program": "dft", "known_error": "On oxides and halides with a U in our tests, it missed measured formation enthalpies by 0.03 eV per atom and volumes by 2% on average. Its competing phases and elements may have used any of our builds. Put on one zero, their energies agreed within 0.13 meV per atom in nine of ten, but about one magnetic run in fifty ended in another state."}, "notes": ["A learned potential took the relaxation's first steps, and DFT finished it. No distortion of lower symmetry was looked for, except any that an order of spins or orbitals brings, so the crystal may be unstable against one.", "The hull is built from a list of measured and predicted phases of these elements, in the same method. Most of those were relaxed by a learned potential and then loosely by DFT, which in a few left the potential's cell as it was.", "The energies of the metals with a U, and of O₂, F₂ and Cl₂, each have a shift that is fitted to measured formation enthalpies.", "A label such as Br1 counts that element's sites, in the structure's order.", "The formation energy is relative to bcc K, bcc Li, Fe's fitted energy and solid Br₂.", "Our list of phases has no other structure of this formula, so none was compared.", "Its gap is called direct or indirect in the zone of the magnetic cell, which is twice as large as the crystal's primitive cell and folds its bands.", "In our tests on five chlorides and bromides, the gap in r²SCAN with a U was up to 1.5 eV too narrow.", "r²SCAN+U+rVV10 can choose the wrong magnetic order, or give one to a crystal that really has none."], "structure": {"cell": {"a": 9.435, "b": 12.123, "c": 9.104, "beta": 110.64}, "sites": [["K", "4e", 0, 0.3327, 0.25], ["Li", "4a", 0, 0, 0], ["Fe", "4e", 0, 0.672, 0.25], ["Br", "4e", 0, 0.0701, 0.25], ["Br", "8f", 0.1279, 0.2168, 0.6249], ["Br", "8f", 0.1717, 0.4377, 0.9478]], "relaxed_in": "r²SCAN+U+rVV10 (U = 2.5 eV on Fe)", "before_relaxation": {"source": "a calculated one from the Alexandria database", "space_group": "C2/c", "cell": {"a": 9.879, "b": 12.474, "c": 9.268, "beta": 110.01}, "sites": [["K", "4e", 0, 0.328, 0.25], ["Li", "4a", 0, 0, 0], ["Fe", "4e", 0, 0.6717, 0.25], ["Br", "4e", 0, 0.0677, 0.25], ["Br", "8f", 0.1226, 0.2185, 0.6269], ["Br", "8f", 0.1644, 0.4368, 0.938]]}}, "values": {"formation_energy_eV_per_atom": -1.234, "energy_above_hull_meV_per_atom": 45, "band_gap_eV": 1.69, "gap_is_direct": false, "least_direct_gap_eV": 1.71, "density_g_per_cm3": 3.42, "volume_Å3_per_atom": 30.45, "magnetic_order": "antiferromagnetic", "kind_of_order_is_decided_in_this_method": true, "net_moment_μB_per_formula_unit": 0.0, "dimensions_of_bonding": 3, "is_polar": false, "nearest_neighbours_Å": {"Fe–Br": 2.35, "Li–Br": 2.43, "K–Br": 3.18}, "neighbours": {"K": "9 Br at 3.18 to 3.87 Å", "Li": "6 Br (2 at 2.43, 2 at 2.95 and 2 at 3.06 Å, the nearest two 180° apart) [LiBr₆ octahedron, uneven bonds, angles 84 to 96°]", "Fe": "4 Br (2 at 2.35 and 2 at 2.36 Å) [FeBr₄ tetrahedron]", "Br1": "2 Li at 2.43 Å (139° apart) and 1 K at 3.18 Å", "Br2": "1 Fe at 2.35 Å, 1 Li at 2.95 Å and 2 K at 3.34 and 3.49 Å", "Br3": "1 Fe at 2.36 Å, 1 Li at 3.06 Å and 2 K at 3.40 and 3.87 Å"}, "lowest_mixture_of_other_formulas": [{"formula": "KFeBr4", "space_group": "Pnna", "share_of_atoms": 0.75, "formation_energy_eV_per_atom": -1.126, "structure_is_by_analogy": true}, {"formula": "LiBr", "space_group": "Fm-3m", "share_of_atoms": 0.25, "formation_energy_eV_per_atom": -1.736, "structure_is_from": "the Materials Project"}], "energy_above_that_mixture_meV_per_atom": 45}, "notes_on_the_results": {"notes": ["Through its 6 Br, Li shares corners with 2 Li (Li–Br–Li 139°) and 4 Fe. Through its 4 Br, Fe shares corners with 4 Li. That count leaves out K.", "Occupations of the d shells' natural orbitals, out of 1 for each spin, with U = 2.5 eV on Fe: Fe, majority 1.00 × 5 and minority 0.28, 0.27, 0.26, 0.12 × 2."]}, "run_times": {"relaxation_and_ground_state": ["The learned potential PET-OMat, first guess at the structure, which DFT may not use (16 atoms): 7 s on 4 vCPUs (AMD EPYC).", "r²SCAN+U+rVV10 single point, 18 runs (spin-polarised): from 7 s (16 atoms, 36 k-points, light settings) to 46 s (32 atoms, 48 k-points) on 16 vCPUs, summing to 5.4 min.", "r²SCAN+U+rVV10 single point (16 atoms, 3×3×3 k-mesh, light settings): 14 s on 4 vCPUs (Intel Xeon).", "r²SCAN+U+rVV10 relaxation (16 atoms, 3×3×3 k-mesh, spin-polarised, 6 steps): 15 s on 16 vCPUs (Intel Xeon).", "r²SCAN+U+rVV10 single point with band energies, 2 runs (32 atoms, 48 k-points, spin-polarised): 78 s (bands at 56 k-points) and 1.7 min (bands at 49 k-points) on 16 vCPUs (Intel Xeon).", "Together these used 2.3 vCPU-hours."]}}